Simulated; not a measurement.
{"formula": "La2HgO4", "space_group": "C2/m", "property": "band gap", "method": {"name": "HSE06, without phonons or spin–orbit coupling, but for the values that name the coupling", "program": "dft", "known_error": "In our tests on 150 semiconductors to which it gave 1 to 4 eV, HSE06 missed the measured gap by 0.3 eV on average, and was up to about 1 eV too narrow in ionic ones."}, "notes": ["HSE06's band edges were sought on its k-mesh, at points where the ground state's bands lie at or near their edges, and where its own levels pointed to a narrower gap. So a place that symmetry doesn't fix is usually taken from those bands, and is only rough.", "The change that spin–orbit coupling makes to the gap is from HSE06 made self-consistent with it.", "Coordinates of k are in the reciprocal axes of the conventional cell."], "structure": {"cell": {"a": 14.101, "b": 3.917, "c": 10.386, "beta": 120.31}, "sites": [["La", "4i", 0.1196, 0, 0.4563], ["La", "4i", 0.3401, 0, 0.2017], ["Hg", "4i", 0.3839, 0, 0.8378], ["O", "4i", 0.081, 0, 0.6547], ["O", "4i", 0.2738, 0, 0.3915], ["O", "4i", 0.297, 0, 0.9395], ["O", "4i", 0.463, 0, 0.7256]], "relaxed_in": "r²SCAN", "starting_structure": "a calculated one from the Materials Project"}, "values": {"band_gap_eV": 3.8, "gap_type": "indirect", "valence_top_at": "near k = (1, 0.38, 0)", "conduction_bottom_at": "Γ", "least_direct_gap_eV": 3.99, "least_direct_gap_at": "Γ", "band_gap_with_spin_orbit_eV": 3.8, "least_direct_gap_with_spin_orbit_eV": 4.0}, "ground_state": {"method": "r²SCAN", "program": "dft", "energy_above_hull_meV_per_atom": 0, "band_gap_eV": 2.81, "band_gap_with_spin_orbit_eV": 2.81, "magnetic_order": "none"}, "run_times": {"this_property": ["HSE06 single point with band energies, 2 runs (14 atoms): 13 s (24 k-points, bands at 2 k-points) and 37 s (54 k-points, bands at 5 k-points) on 16 vCPUs (AMD EPYC).", "HSE06+SOC single point with band energies (14 atoms, 24 k-points, bands at 2 k-points): 2.5 min on 16 vCPUs (Intel Xeon).", "Together these used 54 vCPU-minutes."]}}